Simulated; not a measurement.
{"formula": "LiLa2MnSe5", "space_group": "Cmc2_1", "property": "magnetic ground state among collinear orders", "method": {"name": "r²SCAN", "program": "dft", "known_error": "On insulators without a U in our tests, it told rightly whether a magnet has a net moment or is an antiferromagnet in 124 of 135, missed measured ordered moments by 0.4 μB on average, and gave an order to 9 of 22 that really have none. Its competing phases and elements may have used any of our builds. Put on one zero, their energies agreed within 0.13 meV per atom in nine of ten, but about one magnetic run in fifty ended in another state."}, "notes": ["The moments are spins alone, and a site's is that within a sphere whose radius is about 0.4 of its atom's shortest bond.", "A label such as Se3 counts that element's sites, in the structure's order."], "caution": "Some of these results are doubtful; see the notes after them.", "values": {"magnetic_order": "antiferromagnetic", "kind_of_order_is_decided_in_this_method": true, "net_moment_μB_per_formula_unit": 0.0, "site_moments_μB": {"Mn": [3.72, -3.72], "Se3": [0.04, -0.04], "Se5": [0.07, -0.07]}, "list_of_orders": [{"order": "the ground state's order (spins opposed in all of the Mn–Mn pairs at 4.21 Å and all at 6.60 Å)", "energy_meV_per_magnetic_atom": -5.6}, {"order": "parallel spins", "energy_meV_per_magnetic_atom": 0}, {"order": "spins opposed in all of the Mn–Mn pairs at 4.21 Å and half at 6.60 Å", "energy_meV_per_magnetic_atom": 0.8}, {"order": "spins opposed in all of the Mn–Mn pairs at 4.21 Å and none at 6.60 Å", "energy_meV_per_magnetic_atom": 7.2}]}, "structure": {"cell": {"a": 4.198, "b": 17.971, "c": 11.351}, "sites": [["Li", "4a", 0, 0.2202, 0], ["La", "4a", 0, 0.1099, 0.3056], ["La", "4a", 0, 0.126, 0.686], ["Mn", "4a", 0, 0.4069, 0.4828], ["Se", "4a", 0, 0.0317, 0.0544], ["Se", "4a", 0, 0.2967, 0.3423], ["Se", "4a", 0, 0.3139, 0.6485], ["Se", "4a", 0, 0.3574, 0.9967], ["Se", "4a", 0, 0.4806, 0.2959]], "relaxed_in": "r²SCAN", "starting_structure": "a calculated one from the Alexandria database"}, "ground_state": {"method": "r²SCAN", "program": "dft", "energy_above_hull_meV_per_atom": 4}, "notes_on_the_results": {"notes": ["By their coarse meshes of k-points, the list's energies can be several meV off.", "Spins are opposed in all of the Mn–Mn pairs at 4.20 Å.", "This is the lowest state found from nine collinear starts. The list's distances and energies, per Mn, are from rougher runs with fewer k-points, on the structure relaxed from parallel spins. With the two compared states relaxed and with the full k-points, this state lies 7.2 meV per Mn below parallel spins. The list leaves out further states, from +7.6 up.", "Calculated moments can open a gap as narrow as this crystal's in one that is really a metal, as r²SCAN's do in TaSe₂, though a real gap may also be wider."]}}